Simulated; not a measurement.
{"formula": "Fe3Co2Ni3", "space_group": "Immm", "property": "optical response and colour of a metal", "method": {"name": "r²SCAN", "program": "dft", "known_error": "In our tests on 21 metals, its reflectance near 633 nm missed the measured one by 4 percentage points in the median, but by 19 to 28 in copper, TiN and AuAl₂, and in an earlier test by 38 in VN."}, "notes": ["The spectrum is that of independent particles, without local fields or spin–orbit coupling. The free electrons' damping isn't calculated, but taken as 0.1 eV. The transitions between bands are smeared by 0.1 eV, and their lifetimes, which would smooth peaks and dips, are left out.", "A reflectance is a flat surface's at normal incidence, and the colour is that of its mirror reflection in daylight. They and ε are means over polarisations. The film is free-standing and has that mean ε, and the sunlight is AM1.5G. The sphere is far smaller than the wavelength, and a value for a range is a mean over photon energy.", "These are the figures of the magnetic order that is given, and can change much with that order. The plasma energy and colour can be far off if the moments are false.", "The lowest plasmon is taken as the first energy at which ε₁ rises through zero with an ε₂ under 2, or under 5 if that zero is sharp. The strongest peak of energy loss can lie far higher. Over 8 eV ε₁ often grazes zero, so the plasmon can be many eV wide, and another zero could have counted. Its energy hasn't been tested against measurement.", "The remaining notes are on the crystal's structure and ground state.", "r²SCAN puts the magnetic metals Cr, Fe and Co too low in energy beside many of their compounds, so one that has been made can seem unstable, most of all where that element is among its competing phases.", "r²SCAN can give a metal moments that are too large, or that the real one lacks, and can choose the wrong order."], "values": {"unscreened_plasma_energy_of_free_electrons_eV": 6.62, "least_unscreened_plasma_energy_over_polarisations_eV": 6.52, "polarisation_of_plasmon_and_onset": "none, as they are those of the mean ε", "lowest_plasmon_eV": 11.89, "interband_onset_eV": null, "reflectance_percent": {"450 nm": 58, "550 nm": 62, "633 nm": 63, "650 nm": 63}, "permittivity_at_633_nm": {"ε1": -7.2, "ε2": 25}, "interband_ε2": {"0.5 eV": 51, "0.75 eV": 31, "1 eV": 23, "1.25 eV": 22, "1.5 eV": 25, "2 eV": 24, "3 eV": 16, "5 eV": 5.1}, "plasmonic_quality_−ε1/ε2_at_633_nm": 0.28, "colour_CIELAB": {"L*": 83, "a*": -1, "b*": 3, "C*": 3}, "sunlight_absorbed_by_an_opaque_piece_percent": 33, "daylight_through_a_10_nm_film_percent": 19, "width_of_hyperbolic_range_eV": 0.0, "absorption_of_a_small_sphere_in_water_um2_per_um3": {"400 to 700 nm": 13, "700 to 1350 nm": 4.7}, "mean_interband_ε2_from_800_to_2500_nm": 28}, "structure": {"cell": {"a": 3.489, "b": 3.56, "c": 14.267}, "sites": [["Fe", "2a", 0, 0, 0], ["Fe", "4j", 0.5, 0, 0.1262], ["Co", "4i", 0, 0, 0.248], ["Ni", "2c", 0.5, 0.5, 0], ["Ni", "4j", 0.5, 0, 0.3738]], "relaxed_in": "r²SCAN", "starting_structure": "a calculated one from the Alexandria database"}, "ground_state": {"method": "r²SCAN", "program": "dft", "energy_above_hull_meV_per_atom": 116, "magnetic_order": "ferromagnetic"}, "notes_on_the_results": {"notes": ["The free electrons' plasma energy is 6.62 eV (6.6 along a, 6.7 along b and 6.5 along c). The mean ε₁ first rises through zero at 6.93 eV, but with an ε₂ of 3.6 that is too damped to count as a plasmon. With such a loss a zero counts only if its width is under a fifth of its energy, and this one's width is 2.05 eV. The lowest zero that is sharp, or has little loss, is the plasmon at 11.89 eV.", "Up to 8 eV, the mean ε₂ of the transitions between bands has local peaks of 28 at 1.7 eV and 5.1 at 7.3 eV. It is already over 1 at 0.3 eV, the lowest energy that is looked at, so no onset is given. A clear window, in which it stays under 1 just above the plasmon, is looked for only where the plasmon lies under 5 eV.", "At 633 nm, depending on the polarisation, it reflects 64% along a, 61% along b and 64% along c, a contrast of 3 points.", "The absorption of a small sphere of it in water has no strong, clear peak between 0.5 and 5 eV, but rises to 103 μm² per μm³ by 5 eV. The sphere's plasmon needs ε₁ near −3.5 and a small ε₂.", "From 7.06 eV to 7.25 eV, ε₁ is negative for one polarisation and positive for another, and that is the widest of several such stretches. But to count as hyperbolic it has to be larger in size than ε₂ in both, and no such range is 0.05 eV wide. Within that stretch it comes nearest at 7.13 eV, where ε is −0.20 + 4.7i along a, 0.20 + 4.5i along b and −0.29 + 5.0i along c."]}, "run_times": {"this_property": ["r²SCAN single point with independent-particle optics (8 atoms, 1,125 k-points, 147 bands, k·p interpolation between the k-points, spin-polarised): 2.4 min on 16 vCPUs (AMD EPYC)."]}}